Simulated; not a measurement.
{"step": "Co(CH2CHCH2)(CO)3* → Co(CH2CHCH2)(CO)2* + CO*", "covered_by": "Cl*, 10 in the cell, or 6.4 a nm²", "face": "CoSi(100)", "about": "Part of a network of reactions for the thermal atomic layer deposition of CoSi on itself. The slab was cut from the crystal at rev-vdW-DF2's lattice (a = 4.419 Å), and is 7.5 Å thick, with its lowest 50% of atoms held and Co and Si outermost. In rev-vdW-DF2 it had the lowest surface energy, by only 1 to 3%, of 29 endings of 6 low-index faces that aren't polar, each in its smallest cell, at chemical potentials midway between those of the film's equilibria with its two neighbouring solids. In rev-vdW-DF2's tests of this slab with Cl, CO and an adatom, a finer k-mesh than the energies' moved an energy of adsorption by up to 0.008 eV (0.5%), a wider cell (where the site was the same) by 0.005 eV (0.3%), and more held layers by 0.01 eV (0.7%), where the percentages are of those energies' mean size. The clean slab has no moment in rev-vdW-DF2, but r²SCAN+rVV10 has a magnetic state that is 20 meV an atom lower, which isn't used.", "method": "Plane-wave PAW DFT in our DFT code. rev-vdW-DF2 made the structures and vibrations, from starts that learned potentials proposed, and r²SCAN+rVV10, optB88-vdW and RPBE are single points on those structures. optB88-vdW is close kin to rev-vdW-DF2, so their agreement shows little. RPBE has no dispersion, so it binds large fragments too weakly, to the slab and to each other. A star marks what is adsorbed. Energies are electronic, with no zero-point energy unless they say so. PET-MAD ran with D3 dispersion. The slab is Co64Si64, with its lowest 64 atoms held, in a cell of 1.56 nm² by 25 Å, with a dipole correction. Its k-mesh is 2×2 shifted for structures and 2×2 shifted for energies, which are extrapolated from a Gaussian smearing of 0.2 eV. Each energy had a search for lower electronic states. rev-vdW-DF2's also tested for a magnet, and the other methods have spin only where it found one. In a bond or a structure the slab's atoms are marked (s) and the layer's (l), and z is from the slab's highest atom under the layer alone. Atoms count as bonded within 1.22 times the sum of their covalent radii plus 0.1 Å, and hollows of different stacking aren't told apart. Wavenumbers are with the slab held still, so by the reduced mass the stretch of a bond to one of its atoms is too low, by up to about half where that atom is much the lighter. The layer is held still too, so the stretch of a heavy atom's bond to one of its light atoms can be several times too low. The layer's copies are spectators, and whatever the equation names is added to them. Every structure has that same count, which stay whole on the slab but are arranged anew, and its energy is taken against the layer alone, as its own search arranged it, which needn't be the lowest way. What is added can squeeze the spectators into the rest of a small cell, which can cost more than on a wide face at this coverage. Only a metal atom that is added, bare or in a complex, may bond to spectators, and not if one of its ligands is their like. Any other bond to one counts as another species, and so as another step. Whether such a layer would form, or last at a process's temperature, isn't tested here. Each reactant and product is at its lowest found, in a cell of its own with the whole layer. But Co(CH2CHCH2)(CO)3* was sought by landing the free molecule, so a lower form may lie behind a barrier. A path may pass through such a form, and the values still count from the given one.", "the_layer_alone_in_rev-vdW-DF2": {"copies_by_their_bonds": {"Cl to 1 Co and 1 Si": 6, "Cl to 1 Co": 2, "Cl to 1 Si": 2}}, "search": "The learned potential PET-MAD began 18 scans and 40 guesses with the bonds half made, tried tops in 112 further arrangements of the spectators, and refined the lowest. DFT tried 3 of its lowest paths, and a lower one may exist. Moves between sites, of the spectators too, are taken to be faster than the step.", "known_errors": ["Against 15 barriers of small molecules on Ru, Rh, Ir and NiAl, derived from measurements (three are those of functionals that match molecular beams, one of them RPBE), the mean absolute error was 0.41 eV (46% of the mean size) in rev-vdW-DF2, 0.50 (55%) in r²SCAN+rVV10, 0.35 (39%) in optB88-vdW and 0.16 (18%) in RPBE. On average rev-vdW-DF2 put the 7 from the gas 0.56 eV (77%) too low, the 5 splittings on the surface 0.29 eV (31%) too low and the 3 recombinations 0.28 eV (22%) too high. In rev-vdW-DF2, 29 differences between them of over 0.2 eV (0.87 on average) were 58% off, and 86% had the right sign. So rev-vdW-DF2 missed our pass mark (0.2 eV and 25%, with differences under 50% off and 85% right in sign). RPBE met it. Trends between faces are barely tested. No measured case had a halogen, a precursor or a large ligand, or was on Mo or a silicide.", "In all 26 whole reactions that were checked against tabulated enthalpies (of metal halides, carbonyls and RuO₄), all four methods put the way from the gaseous precursor to the film too far uphill, by a mean 1.6 to 1.9 eV a molecule (47% to 57% of the mean size). Their spread doesn't show this error, and how it's shared among the steps is unknown.", "That check is of clean faces. Among spectators only two values were checked, water's binding among O on Ru and CO's barrier to burning among O on Rh (with 0.44 of a layer, against the measured 0.5), and the mean absolute error was 0.18 eV (20% of the mean size) in rev-vdW-DF2, 0.33 (37%) in r²SCAN+rVV10, 0.18 (21%) in optB88-vdW and 0.27 (30%) in RPBE. These are too few for a pass.", "A lower arrangement may exist. A fragment that is no step's reactant has seldom had such a start.", "Of 161 random states and tops on covered faces, a search twice as long from another seed found one lower by over 0.1 eV for 29 (18%), by 1.12 eV at most, and only a higher one for 25. It found one for 1 of the 2 that had none.", "In 14 random cases with no spin in the narrower cells, VASP's r²SCAN+rVV10 gave the saddles' heights over their two ends within 0.008 eV of this program's on average (1.0% of their mean size), and 0.04 eV at worst."], "outcome": "The top is a saddle that was converged on DFT's forces, with a negative curvature along its mode. DFT relaxations from its two sides gave the structures before and after it. Those could stop at 0.05 eV/Å, so either may be a shelf and no true minimum. The Co–C distance is already 2.56 Å in the minimum before this saddle, which is past what counts as a bond. DFT also followed that first stretch, and its top lies 0.30 eV lower in rev-vdW-DF2, though that is no converged saddle.", "top_above_the_reactants_eV": {"covered": {"r²SCAN+rVV10": 1.1, "optB88-vdW": 0.99, "RPBE": 0.87}, "clean": {"rev-vdW-DF2": 0.36, "optB88-vdW": 0.27, "RPBE": 0.05}}, "top_above_the_free_molecule_eV": {"covered": {"r²SCAN+rVV10": 0.22, "optB88-vdW": 0.3, "RPBE": 3.26, "signs": "agree"}, "clean": {"rev-vdW-DF2": -1.65, "r²SCAN+rVV10": -1.93, "optB88-vdW": -1.68, "RPBE": -0.12}}, "rise_of_the_top_from_the_clean_face_eV": {"r²SCAN+rVV10": 2.15, "optB88-vdW": 1.98, "RPBE": 3.38, "signs": "agree"}, "rates": {"about": "By transition-state theory, at kT/h over the highest in free energy of the top and the two sides, with no tunnelling, diffusion or count of equivalent paths. Where two fragments meet, a constant is per site, and is to be multiplied by both coverages. The adsorbate's atoms vibrate harmonically on a rigid slab, with imaginary modes and those under 50 cm⁻¹ raised to that, which understates the entropy of what is loosely bound. They leave out the layer's own vibrations and the entropy of its arrangements. The products apart have no energy here, so no rise to them is counted.", "°C": [200, 300, 400], "forward": {"rev-vdW-DF2_zero_point_change_to_the_top_eV": -0.02, "rev-vdW-DF2_prefactor_over_the_top_at_300_°C_per_s": "1.0e+13", "log10_rate_constant_per_s": {"rev-vdW-DF2": [2.0, 4.0, 5.4], "r²SCAN+rVV10": [1.5, 3.6, 5.0], "optB88-vdW": [2.7, 4.5, 5.8], "RPBE": [4.0, 5.6, 6.7], "range": [2.5, 2.0, 1.7], "range_without_RPBE": [1.2, 0.9, 0.8]}}, "from_the_gas": {"about": "Of an ideal gas that is trapped at every collision, and then either leaves or takes this step, on 15 sites a nm². It assumes a free way to where the path begins, which may be a ready hole in the layer, so the real chance may be orders of magnitude lower.", "collisions_per_site_and_s_at_10_Pa": [6000.0, 5400.0, 5000.0], "log10_chance_per_collision_if_the_way_in_is_free": {"rev-vdW-DF2": [-13.2, -12.3, -11.6], "r²SCAN+rVV10": [-11.1, -10.6, -10.2], "optB88-vdW": [-12.0, -11.3, -10.7], "RPBE": [-43.5, -37.3, -32.9], "range": [32.4, 26.7, 22.7], "range_without_RPBE": [2.1, 1.7, 1.4]}}}, "in_rev-vdW-DF2": {"apart": {"Co(CH2CHCH2)(CO)3*": "Co to 2 Co and 1 Si; C to 1 Co (×3); O to 1 Si"}, "along_the_path": {"before": {"eV_against_the_top_on_the_structures_mesh": -0.3, "parting_Co1–C14_Å": 2.56, "bonded": "Co to 2 Co and 1 Si; C to 1 Co (×2); O to 1 Si"}, "top": {"eV_against_the_top_on_the_structures_mesh": 0.0, "parting_Co1–C14_Å": 3.34, "bonded": "Co to 1 Co and 1 Si; C to 1 Co (×2); O to 1 Si"}, "after": {"eV_against_the_top_on_the_structures_mesh": -0.95, "parting_Co1–C14_Å": 4.2, "bonded": "Co to 1 Co; C to 1 Co (×2); Co to a spectator's Cl"}}, "at_the_top": {"bonds_to_the_slab_Å": {"Co1–Si(s)": [2.29], "Co1–Co(s)": [2.41], "C10–Co(s)": [1.83], "O11–Si(s)": [1.94], "C14–Co(s)": [1.76]}, "own_bonds_Å": {"Co1–C2": 2.12, "Co1–C5": 2.01, "C2–C5": 1.42, "Co1–C7": 2.15, "C5–C7": 1.41, "Co1–C10": 1.94, "C10–O11": 1.24, "Co1–C12": 1.77, "C12–O13": 1.15, "C14–O15": 1.15}, "bader_charge_e": -0.68, "bader_charges_e": {"Co1": 0.43, "C2": -0.19, "C5": -0.08, "C7": -0.09, "C10": 0.53, "O11": -1.26, "C12": 0.9, "O13": -1.08, "C14": 0.9, "O15": -1.1}, "work_function_eV": {"the_layer_alone": 6.02, "with_it": 5.51}, "moment_of_the_cell_μB": 0.83, "wavenumbers_cm-1": "74 88 94 121 127 142 154 160 175 195 234 303 338 357 381 411 414 419 444 452 458 470 513 532 537 762 790 914 936 968 972 1019 1199 1223 1366 1422 1447 1487 1974 1999 3037 3048 3060 3128 3150", "to_the_nearest_spectators_Å": ["H3–Cl(l) 2.62", "O11–Cl(l) 2.75", "C14–Cl(l) 3.06"], "structure_Å": "Co1 0.00 0.00 1.64; C2 -0.48 2.00 2.12; H3 -1.38 2.56 1.83; H4 0.45 2.56 2.03; C5 -0.61 1.10 3.21; H6 -1.61 0.78 3.53; C7 0.54 0.43 3.68; H8 0.43 -0.35 4.43; H9 1.53 0.87 3.58; C10 1.65 0.61 0.83; O11 2.50 1.25 1.47; C12 0.07 -1.66 2.24; O13 0.03 -2.68 2.78; C14 2.73 -1.91 1.43; O15 3.05 -1.75 2.53; Si(s) -0.13 -1.24 -0.28; Co(s) -0.96 1.17 -0.23; Co(s) 1.41 0.34 -0.97; Si(s) 3.55 2.46 0.38; Co(s) 2.31 -2.12 -0.26; Cl(l) -3.78 1.52 1.88; Cl(l) 2.90 3.94 1.92; Cl(l) 2.48 -4.92 1.97"}}, "notes": ["On the clean face, the Co–C distance is already 2.38 Å in the minimum before the saddle, which is past what counts as a bond.", "In RPBE the reactant lies above the free molecule at this structure, so barriers and rates from that state mean little there."], "doubts": ["Some of these results are doubtful; see the notes after them."], "notes_on_the_results": {"doubts": ["Co(CH2CHCH2)(CO)3*, with the layer, moves an atom of the slab by about 1.6 Å, so it doesn't simply lie on the face as that was cut.", "Co(CH2CHCH2)(CO)3* has a moment, but r²SCAN+rVV10 would make the whole slab a magnet. So that method ran without spin, and its energy includes rev-vdW-DF2's change with spin, of -0.00 eV.", "Co(CH2CHCH2)(CO)3* on the clean face has a moment, but r²SCAN+rVV10 would make the whole slab a magnet. So that method ran without spin, and its energy includes rev-vdW-DF2's change with spin, of -0.00 eV.", "In rev-vdW-DF2 2 of 6 starts of Co(CH2CHCH2)(CO)3* on the clean face didn't stay as they were. The lowest of those became Co(CH2CHCH2)(CO)2* + CO*, 0.00 eV below the given state, which may be short-lived.", "On a rigid slab the saddle has no imaginary mode, so its lowest one is left out of the rates.", "The top, with the layer, moves an atom of the slab by about 0.92 Å, so it doesn't simply lie on the face as that was cut.", "The top has a moment, but r²SCAN+rVV10 would make the whole slab a magnet. So that method ran without spin, and its energy includes rev-vdW-DF2's change with spin, of -0.04 eV."]}, "run_times": ["a search for a fragment's layers with the learned potential PET-MAD (152 atoms): 6,152 s on 16 vCPUs (AMD EPYC).", "anneals by molecular dynamics, and relaxations with a learned potential, and not DFT (138 atoms): 116 s on one shared H100.", "relaxations with a learned potential, and not DFT (138 atoms): 2 s on one shared H100.", "rev-vdW-DF2 relaxation of a slab in our DFT code, 5 runs (138 atoms): 131 to 299 s each on 16 vCPUs (AMD EPYC, Intel Xeon).", "rev-vdW-DF2 single point on a slab in our DFT code, with a search for lower electronic states, 4 runs (138 to 153 atoms): 52 to 1,502 s each on 16 vCPUs (AMD EPYC, Intel Xeon).", "a search for a fragment's poses with the learned potential PET-MAD (143 atoms): 3,067 s on 16 vCPUs (AMD EPYC).", "a search for a step's saddles with the learned potential PET-MAD, 2 runs (143 to 153 atoms): 4,190 to 4,440 s each on 16 vCPUs (AMD EPYC).", "a search for a fragment's poses among spectators with the learned potential PET-MAD (153 atoms): 2,754 s on 16 vCPUs (Intel Xeon).", "rev-vdW-DF2 search for a saddle and its ends in our DFT code, with the learned potential PET-MAD choosing the steps, 2 runs (153 atoms): 12,386 to 16,870 s each on 16 vCPUs (Intel Xeon).", "r²SCAN+rVV10 single point on a slab in our DFT code, with a search for lower electronic states, 2 runs (138 to 153 atoms): 284 to 1,025 s each on 16 vCPUs (AMD EPYC, Intel Xeon).", "optB88-vdW single point on a slab in our DFT code, with a search for lower electronic states, 2 runs (138 to 153 atoms): 83 to 780 s each on 16 vCPUs (AMD EPYC).", "RPBE single point on a slab in our DFT code, with a search for lower electronic states, 2 runs (138 to 153 atoms): 59 to 1,976 s each on 16 vCPUs (AMD EPYC, Intel Xeon).", "rev-vdW-DF2 force constants of an adsorbate by finite differences in our DFT code, 3 runs (153 atoms): 3,589 to 8,225 s each on 16 vCPUs (Intel Xeon)."]}